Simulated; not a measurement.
{"formula": "NiSbF", "space_group": "Pmmn", "property": "magnetocrystalline anisotropy and orbital moments", "method": {"name": "r²SCAN with spin–orbit coupling, by second variation with a local stand-in for r²SCAN's exchange–correlation kernel in the spins' response", "program": "dft", "known_error": "On 20 ferromagnetic metals in our tests, given their measured structures and orders, it had the measured easy direction for 15 and the anisotropy constant within a factor of two for 10, but another order can reverse its sign."}, "notes": ["These values belong to the calculated collinear order, which may well not be the real one, and another order would have others.", "The finest k-mesh has 3,456 points, with 60 empty bands and a smearing of 0.1 eV.", "The remaining notes are on the crystal's structure and ground state.", "Without a U, r²SCAN can turn an insulating oxide or halide with moments into a metal."], "caution": "Some of these results are doubtful; see the notes after them.", "structure": {"origin_choice": 2, "cell": {"a": 3.136, "b": 4.179, "c": 6.724}, "sites": [["Ni", "2a", 0.25, 0.25, 0.2108], ["Sb", "2a", 0.25, 0.25, 0.8141], ["F", "2a", 0.25, 0.25, 0.4994]], "relaxed_in": "r²SCAN", "starting_structure": "a calculated one from the Open Quantum Materials Database"}, "values": {"anisotropy_constant_MJ_per_m3": null}, "ground_state": {"method": "r²SCAN", "program": "dft", "energy_above_hull_meV_per_atom": 410, "magnetic_order": "ferromagnetic", "kind_of_order_is_decided_in_this_method": false}, "notes_on_the_results": {"notes": ["None of the figures below is given as a value, since it is an oxide or a halide that comes out as a metal, which is often false and then spoils the anisotropy.", "Spin–orbit coupling is added to the collinear state by second variation. In r²SCAN the spin moments within atomic spheres are Ni 0.29 μB. The net spin moment gives μ₀M = 0.06 T.", "The easiest direction comes out as c. Spins along a cost 0.074 meV per magnetic atom more, and along b, the hardest, 0.109. The barrier between the first two is K = 0.270 MJ/m³, to within about 0.042 from the k-points and their smearing.", "Orbital moments within atomic spheres, in second variation, with the spins along c and then along a, and positive where parallel to the atom's spin: Ni 0.014 and 0.028 μB.", "The remaining notes are on the crystal's structure and ground state.", "The crystal's relaxation began in space group Pmn2_1 with 6 atoms in the primitive cell, and ended within 0.03 Å of the higher symmetry of space group Pmmn.", "The magnetic order is undecided, since the lowest states are too close to rank with confidence. DFT often gives a metal weak moments that the real one lacks, so this one's may not be real."]}, "run_times": {"this_property": ["r²SCAN single point with force-theorem magnetic anisotropy (6 atoms, 432 k-points, spin-polarised): 66 s on 4 vCPUs (AMD EPYC).", "r²SCAN single point with force-theorem magnetic anisotropy (6 atoms, 432 k-points, 3,456-point k-mesh for the non-self-consistent bands, spin-polarised): 58 s on 16 vCPUs (AMD EPYC).", "pymatgen, Ewald sums of magnetic dipoles: 1 s on 4 vCPUs (AMD EPYC).", "Together these used 20 vCPU-minutes."]}}